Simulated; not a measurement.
{"formula": "RbAgThCl6", "space_group": "P-31c", "property": "relaxed structure and formation energy", "method": {"name": "r²SCAN+rVV10", "program": "our DFT code"}, "notes": ["A learned potential took the relaxation's first steps, and DFT finished it. No distortion of lower symmetry was looked for, except any that an order of spins or orbitals brings, so the crystal may be unstable against one.", "The values with spin–orbit coupling rest on a further run, with no atom moved. All the others leave it out. In our tests on ThN and ThTe, the coupling raised the formation energy by 0.01 eV per atom in our DFT code, but by 0.06 and 0.03 in VASP.", "The hull is built from a list of measured and predicted phases of these elements, in the same method. Most of those were relaxed by a learned potential and then loosely by DFT, which in a few left the potential's cell as it was.", "In our tests the cohesive energies of 22 transition metals missed by 0.4 eV per atom on average, and a compound carries its elements' errors in proportion.", "In our tests the cohesive energies of Th to Cm missed by up to 1 eV per atom.", "The formation energy is relative to bcc Rb, fcc Ag, fcc Th and Cl₂ molecules.", "Our list of phases has no other structure of this formula, so none was compared.", "Thorium has no stable isotope, so this crystal is radioactive.", "r²SCAN+rVV10 puts Cu's and Ag's filled d levels too high, so such a compound's gap is typically 1 to 2 eV too narrow, and can close.", "With spin–orbit coupling a gap in r²SCAN+rVV10 is usually too narrow, so it needn't be nearer the real one than the gap without."], "structure": {"cell": {"a": 6.905, "c": 14.572}, "sites": [["Rb", "2b", 0, 0, 0], ["Ag", "2c", "1/3", "2/3", 0.25], ["Th", "2d", "2/3", "1/3", 0.25], ["Cl", "12i", 0.0057, 0.3628, 0.6417]], "relaxed_in": "r²SCAN+rVV10", "before_relaxation": {"source": "a calculated one from the Alexandria database", "space_group": "P-31c", "cell": {"a": 7.105, "c": 14.773}, "sites": [["Rb", "2b", 0, 0, 0], ["Ag", "2c", "1/3", "2/3", 0.25], ["Th", "2d", "2/3", "1/3", 0.25], ["Cl", "12i", 0.0118, 0.3713, 0.6433]]}}, "values": {"formation_energy_eV_per_atom": -2.069, "energy_above_hull_meV_per_atom": 67, "cohesive_energy_eV_per_atom": 4.09, "band_gap_eV": 3.94, "gap_is_direct": true, "least_direct_gap_eV": 3.94, "density_g_per_cm3": 3.52, "volume_Å3_per_atom": 33.42, "magnetic_order": "none", "formation_energy_with_spin_orbit_eV_per_atom": -2.068, "band_gap_with_spin_orbit_eV": 3.82, "least_direct_gap_with_spin_orbit_eV": 3.82, "dimensions_of_bonding": 3, "is_polar": false, "nearest_neighbours_Å": {"Th–Cl": 2.7, "Ag–Cl": 2.75, "Rb–Cl": 3.23}, "neighbours": {"Rb": "6 Cl at 3.23 Å [RbCl₆ octahedron, angles 84 to 96°]", "Ag": "6 Cl at 2.75 Å [AgCl₆ octahedron, angles 85 to 95°]", "Th": "6 Cl at 2.70 Å [ThCl₆ octahedron, angles 87 to 95°]", "Cl": "1 Th at 2.70 Å, 1 Ag at 2.75 Å and 1 Rb at 3.23 Å"}, "shortest_distances_of_other_pairs_Å": {"Ag–Th": 3.99}, "lowest_mixture_of_other_formulas": [{"formula": "Rb2ThCl6", "space_group": "C2/c", "share_of_atoms": 0.5, "formation_energy_eV_per_atom": -2.536, "structure_is_by_analogy": true}, {"formula": "ThCl4", "space_group": "I4_1/a", "share_of_atoms": 0.278, "formation_energy_eV_per_atom": -2.589, "structure_is_from": "the Materials Project"}, {"formula": "AgCl", "space_group": "Fm-3m", "share_of_atoms": 0.222, "formation_energy_eV_per_atom": -0.673, "structure_is_from": "the Materials Project"}], "energy_above_that_mixture_meV_per_atom": 67}, "notes_on_the_results": {"notes": ["Through its 6 Cl, Ag shares edges with 3 Th. Through its 6 Cl, Th shares edges with 3 Ag. That count leaves out Rb.", "No moments survive from a start with parallel spins.", "The band gap is direct, at a point near k = (0.67, −0.33, 0.38). The conduction bands are as low at M, to within 0.01 eV. Here k is in the reciprocal axes of the conventional cell."], "on_the_method": {"known_error": "On compounds with a large volume per atom in our tests, it missed measured formation enthalpies by 0.06 eV per atom and volumes by 1.7% on average. Its competing phases and elements may have used any of our builds. Put on one zero, their energies agreed within 0.13 meV per atom in nine of ten, but about one magnetic run in fifty ended in another state."}}, "run_times": {"relaxation_and_ground_state": ["The learned potential PET-MAD, first guess at the structure, which DFT may not use (18 atoms): 15 s on 4 vCPUs (AMD EPYC).", "Our DFT code, r²SCAN+rVV10 single point, 2 runs (18 atoms): 6 s (32 k-points, spin-polarised) and 6 s (75 k-points) on 16 vCPUs (AMD EPYC).", "Our DFT code, r²SCAN+rVV10 single point (18 atoms, 12 k-points): 18 s on 4 vCPUs (Intel Xeon).", "Our DFT code, r²SCAN+rVV10 relaxation (18 atoms, 32 k-points, 5 steps): 10 s on 16 vCPUs (Intel Xeon).", "Our DFT code, r²SCAN+rVV10 single point with band energies, 2 runs (18 atoms, 32 k-points): 8 s (bands at 8 k-points) and 10 s (bands at 29 k-points) on 16 vCPUs (AMD EPYC).", "Our DFT code, r²SCAN+rVV10+SOC single point with band energies, 2 runs (18 atoms, 12 k-points): 28 s (bands at 9 k-points) and 58 s (with a search for the band edges over many further k-points) on 16 vCPUs (Intel Xeon).", "Together these used 36 vCPU-minutes."]}}